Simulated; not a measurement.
{"formula": "Rb5TlF6", "space_group": "C2/m", "property": "refractive index and optical absorption", "method": {"name": "r²SCAN by independent particles, moved to HSE06's gap, without excitons, local fields, phonons or spin–orbit coupling", "program": "dft", "known_error": "In our tests on 54 crystals with direct gaps over 1.2 eV, it missed the refractive index measured below the gap by 3% on average, while Abbe numbers were about a quarter too high, and absorption near the edge was often only half the measured."}, "notes": ["The onsets share the error of HSE06's gap. In our tests on ten halides of Tl or Pb, HSE06 without spin–orbit coupling missed the measured gap by 0.3 eV on average, either way.", "In our tests on five halides of Tl or Pb, HSE06's gap with the coupling was 0.4 to 1.0 eV narrower than the measured one.", "Coordinates of k are in the reciprocal axes of the conventional cell.", "The remaining notes are on the crystal's structure and ground state.", "Without spin–orbit coupling, the gap in r²SCAN of a halide of Tl or Pb is typically about 10% too narrow.", "With spin–orbit coupling a gap in r²SCAN is usually too narrow, so it needn't be nearer the real one than the gap without."], "caution": "Some of these results are doubtful; see the notes after them.", "values": {"refractive_index_at_long_wavelengths": 1.54, "electronic_permittivity": 2.37, "refractive_index_at_589_nm": 1.56, "birefringence_at_long_wavelengths": 0.0, "birefringence_at_589_nm": 0.0, "abbe_number": 46, "onset_of_direct_absorption_at_1_per_μm_eV": 6.17, "onset_above_band_gap_eV": 0.03, "onset_of_direct_absorption_at_10_per_μm_eV": 6.27, "direct_absorption_at_589_nm_per_μm": 0, "efficiency_of_an_ideal_solar_cell_0.5_μm_thick_by_direct_absorption_percent": 0.0}, "structure": {"cell": {"a": 6.886, "b": 11.927, "c": 6.884, "beta": 109.47}, "sites": [["Rb", "2a", 0, 0, 0], ["Rb", "4g", 0, 0.3342, 0], ["Rb", "4h", 0, 0.1669, 0.5], ["Tl", "2d", 0, 0.5, 0.5], ["F", "4i", 0.2516, 0, 0.7487], ["F", "8j", 0.249, 0.3343, 0.7498]], "relaxed_in": "r²SCAN", "starting_structure": "a calculated one from the Alexandria database"}, "ground_state": {"method": "r²SCAN", "program": "dft", "energy_above_hull_meV_per_atom": 8, "magnetic_order": "none"}, "notes_on_the_results": {"notes": ["Every transition is moved up by 0.85 eV, which makes the least direct gap 6.16 eV, as in HSE06. The band gap in HSE06 is 6.14 eV, and without phonons nothing is absorbed between the two.", "The transition across r²SCAN's least direct gap, at the zone-boundary point k = (0, 0, 0.5), is allowed: its Kane energy 2|p|²/m is 2.11 eV, as a mean over polarisations.", "The polarisations' onsets lie close together: their spread, from where one reaches 1 per μm to where all do, is 0.07 eV.", "Up to 13 eV, the mean ε₂, smoothed by 0.1 eV, has peaks of 2.6 at 6.4 eV, 3.1 at 6.9 eV, 2.4 at 8.2 eV and 1.9 at 10.5 eV.", "Spin–orbit coupling, which is left out, narrows the least direct gap by 0.38 eV, and may move the onsets by as much."]}, "run_times": {"this_property": ["HSE06 single point with band energies (12 atoms, 3×3×3 k-mesh, bands at 7 k-points): 12 s on 16 vCPUs (AMD EPYC).", "r²SCAN single point with independent-particle optics (12 atoms, 4×4×4 k-mesh, 101 bands, k·p interpolation between the k-points): 40 s on 4 vCPUs (AMD EPYC).", "r²SCAN single point with independent-particle optics (12 atoms, 4×4×4 k-mesh, 1 k-point for the optics, 30 empty bands): 17 s on 4 vCPUs (AMD EPYC).", "Together these used 7.0 vCPU-minutes."]}}